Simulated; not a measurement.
{"conductor": "RuAl (CsCl type)", "boundary": "Σ27 (552)[1-10] symmetric tilt boundary", "disorientation_deg": 31.6, "series": ["The resistance of grain boundaries in RuAl (CsCl type): symmetric tilt about [1-10]", "The resistance of the Σ27 (552)[1-10] symmetric tilt boundary in cubic conductors"], "method": "Landauer transmission at zero bias between two semi-infinite perfect crystals, from plane-wave PAW DFT in our DFT code, in r²SCAN, PBEsol and LDA, all on one structure. The junction's potential comes from a slab of 270 atoms, with about 15 Å or more of each crystal, k-points that span 57 Å or more, Fermi–Dirac occupations at 300 K and no search for lower electronic states. Each crystal's potential comes from a bulk run of its own. The plane waves fade out smoothly around 450 eV in r²SCAN, 360 eV in PBEsol and 450 eV in LDA. The conductance per area, G, is averaged over the electrons' energies at 300 K, with the atoms at rest, and is summed over 192 inequivalent k-points in r²SCAN, which the program refined. With G₁ and G₂ the perfect crystals' ballistic conductances, the specific resistance is 1/G − (1/G₁ + 1/G₂)/2, a formula that takes the arriving electrons' directions to be randomised. G is both spins' sum, as if they mixed freely in the crystals. 1 fΩ m² is 10⁻¹⁵ Ω m². In r²SCAN, PBEsol and LDA we left out the program's second self-consistent run, at 300 K and on refined k-points.", "structure_found_by": "The clean boundary is flat, ordered and at 0 K. 2,755 trials on interatomic potentials, ranked by the learned potential PET-MAD, proposed its forms, at the crystal's own composition. r²SCAN relaxed the best in a periodic bicrystal, whose boundaries are about 13 Å apart, and this is the lowest that ended soundly, or the simplest that ties with it. It was then set between two perfect crystals at r²SCAN's lattice, which were held at the offset of that bicrystal's grains, and r²SCAN relaxed the 25 Å between them again, in a slab with about 7 Å or more of each.", "tests": "On 15 ordered grain boundaries in 11 conductors, 25 Å of each crystal in the slab changed the resistance by at most 0.5%. Relaxing a region about 10 Å thicker around each of those boundaries changed its resistance by at most 2%. As a second code, SIESTA with TBtrans repeated 200 of our smaller ordered boundaries in PBEsol, on the same structures and by the same formula. Of those, 95 had a guest, and 183 were drawn at random. It gave no result on 2 more. Our DFT code's whole resistance differed from SIESTA's by a median 1.3%, and by at most 20%.", "lab_check": "We found no usable measurement of the resistance of a boundary or fault in such a compound. On elemental metals' clean boundaries this method missed its lab check, as in earlier studies, since real polycrystals resisted up to several times as much.", "doubts": ["Some of these results are doubtful; see the notes after them."], "results": {"r²SCAN": {"specific_resistance_fOhm_m2": 1.37, "conductance_per_fOhm_m2": 0.4779, "perfect_crystal's_ballistic_conductance_per_fOhm_m2": 1.38, "percent_of_channels_reflected": 65.3, "specific_resistance_by_spin_fOhm_m2": {"up": 2.69, "down": 2.77}, "program's_estimate_of_the_k_sum's_error_in_the_conductance_percent": 0.8}, "PBEsol": {"specific_resistance_fOhm_m2": 1.26, "conductance_per_fOhm_m2": 0.5029, "perfect_crystal's_ballistic_conductance_per_fOhm_m2": 1.38, "percent_of_channels_reflected": 63.5, "specific_resistance_by_spin_fOhm_m2": {"up": 2.53, "down": 2.52}, "program's_estimate_of_the_k_sum's_error_in_the_conductance_percent": 0.6}, "LDA": {"specific_resistance_fOhm_m2": 1.25, "conductance_per_fOhm_m2": 0.5054, "perfect_crystal's_ballistic_conductance_per_fOhm_m2": 1.38, "percent_of_channels_reflected": 63.3, "specific_resistance_by_spin_fOhm_m2": {"up": 2.51, "down": 2.51}, "program's_estimate_of_the_k_sum's_error_in_the_conductance_percent": 0.6}}, "range_across_methods_as_percent_of_their_mean": 8.7, "resistivity_that_one_such_boundary_across_a_line_every_10_nm_would_add_uOhm_cm": {"r²SCAN": 13.7, "PBEsol": 12.6, "LDA": 12.5}, "copper_calculated_likewise": {"boundary": "Σ5 (210)[001] symmetric tilt boundary", "specific_resistance_fOhm_m2": {"r²SCAN": 0.142, "PBEsol": 0.14, "LAK": 0.146}, "this_boundary's_over_that": {"r²SCAN": 9.6, "PBEsol": 9.0}}, "the_boundary": {"about": "In r²SCAN, for the clean boundary in the periodic bicrystal. A bond joins unlike atoms within 3.23 Å. An atom is disturbed if its neighbours lie, as a root mean square, over a tenth of the shortest bond from their places in either grain.", "lattice_constants_A": [2.983, 2.983, 2.983], "energy_J_m2": 1.704, "excess_volume_A3_per_A2": 0.41, "repeat's_area_A2": 65.4, "the_boundary's_plane_is": "no mirror or glide plane", "disturbed_atoms_per_nm2": 38.2, "net_bonds_missing_per_nm2": 19.9, "shortest_distances_A": {"bicrystal": {"Al–Al": 2.52, "Al–Ru": 2.32, "Ru–Ru": 2.44}, "bulk": {"Al–Al": 2.98, "Al–Ru": 2.58, "Ru–Ru": 2.98}}}, "its_electrons": {"method": "r²SCAN", "percent_reflected_at_0.15_eV_below_the_Fermi_level_at_it_and_0.15_eV_above": [63, 65, 66], "least_and_most_moment_muB": {"Al": [0.0, 0.01], "Ru": [-0.02, 0.38]}}, "structure": {"repeat_in_the_plane_A": [[4.2186, 0.0, 0.0], [0.0, 15.5003, 0.0]], "lower_crystal": {"fills_the_heights_below_A": 0.325, "vectors_A": [[4.2186, 0.0, 0.0], [0.0, 15.5003, 0.0], [-2.1093, 6.3149, 0.4059]], "atoms_A": [["Ru", 3.164, 15.697, 4.181], ["Al", 3.164, 14.836, 6.617]]}, "atoms_between_A": [["Al", 1.055, 13.114, 0.526], ["Ru", 1.055, 5.366, 0.527], ["Al", 3.164, 3.928, 0.93], ["Ru", 3.164, 11.677, 0.932], ["Al", 1.055, 10.234, 1.344], ["Ru", 1.055, 2.497, 1.341], ["Al", 3.164, 1.062, 1.739], ["Ru", 3.164, 8.803, 1.753], ["Al", 1.055, 7.369, 2.161], ["Ru", 1.055, 15.126, 2.148], ["Al", 3.164, 13.688, 2.553], ["Ru", 3.164, 5.937, 2.565], ["Al", 1.055, 4.51, 2.965], ["Ru", 1.055, 12.247, 2.958], ["Al", 3.164, 10.808, 3.366], ["Ru", 3.164, 3.075, 3.363], ["Al", 1.055, 1.643, 3.774], ["Ru", 1.055, 9.371, 3.789], ["Al", 3.164, 7.933, 4.195], ["Ru", 3.164, 0.204, 4.167], ["Al", 1.055, 14.268, 4.57], ["Ru", 1.055, 6.51, 4.61], ["Al", 3.164, 5.079, 5.005], ["Ru", 3.164, 12.817, 4.974], ["Al", 1.055, 11.377, 5.396], ["Ru", 1.055, 3.659, 5.4], ["Al", 3.164, 2.231, 5.792], ["Ru", 3.164, 9.941, 5.801], ["Al", 1.055, 8.499, 6.249], ["Ru", 1.055, 0.783, 6.192], ["Al", 3.164, 14.838, 6.584], ["Ru", 3.164, 7.075, 6.646], ["Ru", 1.055, 13.392, 6.98], ["Al", 1.055, 5.659, 7.082], ["Al", 3.164, 11.951, 7.407], ["Ru", 3.164, 4.243, 7.451], ["Al", 1.055, 2.823, 7.823], ["Ru", 1.055, 10.513, 7.835], ["Ru", 3.164, 1.361, 8.195], ["Al", 3.164, 9.073, 8.242], ["Al", 1.055, 15.359, 8.597], ["Ru", 1.055, 7.658, 8.724], ["Ru", 3.164, 13.968, 9.003], ["Al", 3.164, 6.209, 9.148], ["Al", 1.055, 12.547, 9.382], ["Ru", 1.055, 4.797, 9.559], ["Al", 3.164, 3.359, 9.836], ["Ru", 3.164, 11.079, 9.838], ["Ru", 1.055, 1.818, 10.208], ["Al", 1.055, 9.696, 10.347], ["Al", 3.164, 0.511, 10.514], ["Ru", 3.164, 8.254, 10.711], ["Ru", 1.055, 14.621, 11.169], ["Al", 1.055, 6.79, 11.198], ["Al", 3.164, 13.059, 11.347], ["Al", 1.055, 3.676, 11.702], ["Ru", 1.055, 11.809, 11.817], ["Ru", 3.164, 5.191, 11.851], ["Al", 3.164, 10.381, 12.322], ["Ru", 3.164, 15.096, 12.796], ["Ru", 1.055, 1.064, 12.94], ["Al", 3.164, 7.439, 12.927], ["Ru", 1.055, 8.945, 12.945], ["Al", 3.164, 2.576, 13.46], ["Ru", 1.055, 3.934, 14.005], ["Ru", 3.164, 12.86, 14.053], ["Al", 1.055, 11.333, 14.102], ["Al", 3.164, 5.224, 14.462], ["Ru", 1.055, 6.74, 14.51], ["Al", 1.055, 14.384, 14.574], ["Ru", 3.164, 0.437, 15.089], ["Al", 3.164, 8.121, 15.347], ["Al", 1.055, 1.864, 15.518], ["Ru", 1.055, 9.453, 15.59], ["Ru", 3.164, 3.213, 15.974], ["Al", 3.164, 10.978, 15.997], ["Ru", 1.055, 12.431, 16.266], ["Al", 1.055, 4.686, 16.427], ["Al", 3.164, 13.854, 16.672], ["Ru", 3.164, 6.096, 16.796], ["Ru", 1.055, 15.316, 17.048], ["Al", 1.055, 7.501, 17.19], ["Al", 3.164, 1.231, 17.61], ["Ru", 3.164, 8.996, 17.642], ["Ru", 1.055, 2.662, 17.993], ["Al", 1.055, 10.462, 17.991], ["Ru", 3.164, 11.887, 18.373], ["Al", 3.164, 4.094, 18.413], ["Al", 1.055, 13.313, 18.728], ["Ru", 1.055, 5.542, 18.82], ["Ru", 3.164, 14.718, 19.164], ["Al", 3.164, 6.97, 19.232], ["Al", 1.055, 0.641, 19.562], ["Ru", 1.055, 8.425, 19.616], ["Al", 3.164, 9.876, 20.034], ["Ru", 3.164, 2.088, 20.029], ["Al", 1.055, 3.532, 20.42], ["Ru", 1.055, 11.306, 20.414], ["Al", 3.164, 12.726, 20.814], ["Ru", 3.164, 4.961, 20.846], ["Al", 1.055, 6.41, 21.237], ["Ru", 1.055, 14.154, 21.205], ["Al", 3.164, 0.073, 21.619], ["Ru", 3.164, 7.848, 21.65], ["Al", 1.055, 9.287, 22.037], ["Ru", 1.055, 1.516, 22.027], ["Al", 3.164, 2.953, 22.458], ["Ru", 3.164, 10.72, 22.455], ["Al", 1.055, 12.155, 22.85], ["Ru", 1.055, 4.393, 22.861], ["Al", 3.164, 5.832, 23.265], ["Ru", 3.164, 13.581, 23.253], ["Al", 1.055, 15.012, 23.654], ["Ru", 1.055, 7.27, 23.664], ["Al", 3.164, 8.706, 24.078], ["Ru", 3.164, 0.946, 24.064], ["Al", 1.055, 2.378, 24.472], ["Ru", 1.055, 10.14, 24.473], ["Al", 3.164, 11.573, 24.888], ["Ru", 3.164, 3.821, 24.887], ["Al", 1.055, 5.259, 25.291], ["Ru", 1.055, 13.01, 25.289]], "upper_crystal": {"fills_the_heights_above_A": 25.492, "vectors_A": [[-4.2186, 0.0, 0.0], [0.0, -15.5003, 0.0], [2.1093, -6.3149, 0.4059]], "atoms_A": [["Ru", 1.055, -0.197, 17.17], ["Al", 1.055, 0.665, 19.606]]}}, "notes_on_the_results": {"doubts": ["In PBEsol and LDA: the program warned of lost moment."]}, "run_times": ["r²SCAN relaxation between two leads, in our DFT code (190 atoms): 39 s on one H200.", "r²SCAN transmission in our DFT code (270 atoms): 556 s on one H100.", "PBEsol transmission in our DFT code (270 atoms): 560 s on one H100.", "LDA transmission in our DFT code (270 atoms): 469 s on one H100."]}